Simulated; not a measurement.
{"formula": "Ti3Pd12Al", "space_group": "P4/mmm", "property": "relaxed structure and formation energy", "method": {"name": "r²SCAN", "program": "dft", "known_error": "On alloys and other crystals with few anions or none in our tests, it missed measured formation enthalpies by 0.05 eV per atom and volumes by 1.5% on average. Its competing phases and elements may have used any of our builds. Put on one zero, their energies agreed within 0.13 meV per atom in nine of ten, but about one magnetic run in fifty ended in another state."}, "notes": ["A learned potential took the relaxation's first steps, and DFT finished it. No distortion of lower symmetry was looked for, except any that an order of spins or orbitals brings, so the crystal may be unstable against one.", "The hull is built from a list of measured and predicted phases of these elements, in the same method. Most of those were relaxed by a learned potential and then loosely by DFT, which in a few left the potential's cell as it was.", "In our tests the cohesive energies of 22 transition metals missed by 0.4 eV per atom on average, and a compound carries its elements' errors in proportion.", "The states at the Fermi level are averaged over about 0.1 eV.", "A label such as Ti1 counts that element's sites, in the structure's order.", "The formation energy is relative to ω-Ti (lower in r²SCAN than its usual form), fcc Pd (ferromagnetic in r²SCAN, unlike the real metal; the moments lower that metal by about 10 meV per Pd atom) and fcc Al.", "Our list of phases has no other structure of this formula, so none was compared."], "structure": {"cell": {"a": 3.89, "c": 15.539}, "sites": [["Ti", "1a", 0, 0, 0], ["Ti", "2g", 0, 0, 0.2547], ["Pd", "1c", 0.5, 0.5, 0], ["Pd", "1d", 0.5, 0.5, 0.5], ["Pd", "2h", 0.5, 0.5, 0.2495], ["Pd", "4i", 0, 0.5, 0.1246], ["Pd", "4i", 0, 0.5, 0.3743], ["Al", "1b", 0, 0, 0.5]], "relaxed_in": "r²SCAN", "before_relaxation": {"source": "a calculated one from the Alexandria database", "space_group": "P4/mmm", "cell": {"a": 3.922, "c": 15.689}, "sites": [["Ti", "1a", 0, 0, 0], ["Ti", "2g", 0, 0, 0.2544], ["Pd", "1c", 0.5, 0.5, 0], ["Pd", "1d", 0.5, 0.5, 0.5], ["Pd", "2h", 0.5, 0.5, 0.2493], ["Pd", "4i", 0, 0.5, 0.1244], ["Pd", "4i", 0, 0.5, 0.3741], ["Al", "1b", 0, 0, 0.5]]}}, "values": {"formation_energy_eV_per_atom": -0.666, "energy_above_hull_meV_per_atom": 0, "cohesive_energy_eV_per_atom": 4.84, "band_gap_eV": 0.0, "states_at_fermi_level_per_eV_per_atom": 0.17, "unenhanced_sommerfeld_coefficient_mJ_per_K2_per_mol_of_atoms": 0.39, "density_g_per_cm3": 10.22, "volume_Å3_per_atom": 14.69, "magnetic_order": "none", "dimensions_of_bonding": 3, "is_polar": false, "nearest_neighbours_Å": {"Ti–Pd": 2.69, "Pd–Pd": 2.74, "Pd–Al": 2.75}, "neighbours": {"Ti1 and Ti2": "12 Pd at 2.69 to 2.81 Å [cuboctahedron]", "Pd1, Pd3 and Pd4": "8 Pd at 2.74 to 2.75 Å and 4 Ti at 2.74 to 2.81 Å [cuboctahedron]", "Pd2": "4 Al at 2.75 Å and 8 Pd at 2.76 Å [cuboctahedron]", "Pd5": "2 Ti at 2.69 Å, 8 Pd (6 at 2.75 and 2 at 2.76 Å) and 2 Al at 2.76 Å [cuboctahedron]", "Al": "12 Pd (4 at 2.75 and 8 at 2.76 Å) [cuboctahedron]"}, "shortest_distances_of_other_pairs_Å": {"Ti–Al": 3.81, "Ti–Ti": 3.89, "Al–Al": 3.89}, "lowest_mixture_of_other_formulas": [{"formula": "TiPd3", "space_group": "P6_3/mmc", "share_of_atoms": 0.5, "formation_energy_eV_per_atom": -0.658, "structure_is_from": "the Materials Project"}, {"formula": "TiPd6Al", "space_group": "P4/mmm", "share_of_atoms": 0.5, "formation_energy_eV_per_atom": -0.662, "structure_is_by_analogy": true}], "energy_above_that_mixture_meV_per_atom": -6}, "notes_on_the_results": {"notes": ["The relaxed crystal is itself among the listed phases, one from Alexandria.", "No lower state came from starting with parallel spins."]}, "run_times": {"relaxation_and_ground_state": ["The learned potential PET-MAD, first guess at the structure, which DFT may not use (16 atoms): 9 s on 4 vCPUs (Intel Xeon).", "r²SCAN single point, 2 runs (16 atoms): 18 s (36 k-points, spin-polarised) and 18 s (243 k-points, light settings) on 4 vCPUs (Intel Xeon).", "r²SCAN single point, 3 runs (16 atoms): from 7 s (243 k-points, spin-polarised, light settings) to 19 s (864 k-points) on 16 vCPUs (AMD EPYC), summing to 37 s.", "r²SCAN relaxation (16 atoms, 196 k-points, 4 steps): 12 s on 16 vCPUs (AMD EPYC).", "r²SCAN single point with band energies (16 atoms, 196 k-points, bands at 111 k-points): 15 s on 16 vCPUs (AMD EPYC).", "Together these used 20 vCPU-minutes."]}}